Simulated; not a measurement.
{"formula": "Ca2Pt3Si5", "space_group": "Ibam", "property": "electric field gradients and quadrupole couplings", "method": {"name": "r²SCAN", "program": "dft", "known_error": "These runs use's own PAW data, which differ from the ground state's."}, "notes": ["The gradients are for atoms at rest. Vzz is the tensor's principal value of largest size. A coupling is the size of eQVzz/h, for the isotope's tabulated quadrupole moment Q (Stone, IAEA, INDC(NDS)-0833, 2021). A site's number counts its element's sites in the structure's order.", "Spin–orbit coupling is left out, which can move the gradients at and beside Pt. In our tests it moved some heavy elements' by next to nothing, and Bi's in Bi₂Se₃ by over half."], "caution": "Some of these results are doubtful; see the notes after them.", "values": {"sites": {"Ca": {"Vzz_1e21_V_per_m2": 1.43, "asymmetry": 0.9, "isotope": "43Ca", "quadrupole_coupling_size_MHz": 1.41, "highest_NQR_line_MHz": 0.276}, "Pt1": {"Vzz_1e21_V_per_m2": -7.56, "asymmetry": 0.68, "Vzz_axis": "along a"}, "Pt2": {"Vzz_1e21_V_per_m2": -7.2, "asymmetry": 0.65, "Vzz_axis": "at 33° to its shortest bond (to Si)"}, "Si1": {"Vzz_1e21_V_per_m2": 2.03, "asymmetry": 0.62}, "Si2": {"Vzz_1e21_V_per_m2": -3.15, "asymmetry": 0.4}, "Si3": {"Vzz_1e21_V_per_m2": -2.56, "asymmetry": 0.99}}}, "structure": {"cell": {"a": 10.043, "b": 11.529, "c": 5.941}, "sites": [["Ca", "8j", 0.2332, 0.3709, 0], ["Pt", "4a", 0, 0, 0.25], ["Pt", "8j", 0.1152, 0.6361, 0], ["Si", "4b", 0.5, 0, 0.25], ["Si", "8g", 0, 0.23, 0.25], ["Si", "8j", 0.1497, 0.1115, 0]], "relaxed_in": "r²SCAN", "starting_structure": "a calculated one from the Materials Project"}, "ground_state": {"method": "r²SCAN", "program": "dft", "energy_above_hull_meV_per_atom": 0, "magnetic_order": "none"}, "notes_on_the_results": {"notes": ["By Löwdin's projections in the DFT code, Pt1's d orbitals hold 8.98 electrons, and dxy + dx²−y² − (dxz + dyz)/2 − dz² is +0.01, with z along the axis of Vzz; Pt2's d orbitals hold 8.94 electrons, and dxy + dx²−y² − (dxz + dyz)/2 − dz² is +0.01, with z along the axis of Vzz. These counts move charge from anions to cations, so they compare only between sites with like neighbours, and to about 0.03 electron. A positive imbalance makes Vzz more positive, but uneven p orbitals, which aren't counted, often outweigh it.", "The gradient at Pt1 and Pt2 is what is left of large parts that cancel.", "At Ca, Si1, Si2 and Si3, a coarser mesh of k-points may change the gradient by up to a quarter, or by 0.04 × 10²¹ V/m² where it is small.", "We haven't compared a gradient at Pt1 and Pt2 with measurement, so the known error doesn't cover it.", "Where the asymmetry is near 1, Vzz's sign and axis say little."]}, "run_times": {"this_property": ["r²SCAN single point with electric field gradients (20 atoms, 576 k-points): 2.7 min on 4 vCPUs (Intel Xeon).", "r²SCAN single point with electric field gradients on a coarser k-mesh as a check (20 atoms, 288 k-points): 57 s on 4 vCPUs (Intel Xeon).", "r²SCAN single point (20 atoms, 288 k-points): 18 s on 16 vCPUs (AMD EPYC).", "Together these used 19 vCPU-minutes."]}}